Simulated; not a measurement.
{"formula": "La2Ir3PtSn4", "space_group": "P-4m2", "property": "magnetic moments under pressure", "method": {"name": "r²SCAN, from cells of slightly less and more volume with the shape and atoms relaxed, at 0 K", "program": "dft", "known_error": "In our tests of r²SCAN on three strongly magnetic metals, the net moment's fall with pressure was within 12% of the measured one in two of them, but three times too small in YFe₂, and in 29 crystals whose d ln m/d ln V was 1 or more, another meta-GGA found no magnetic order in half, and typically differed by a factor of two in the rest."}, "notes": ["The values leave out spin–orbit coupling."], "caution": "Some of these results are doubtful; see the notes after them.", "structure": {"cell": {"a": 4.509, "c": 10.89}, "sites": [["La", "2g", 0, 0.5, 0.254], ["Ir", "1a", 0, 0, 0], ["Ir", "2g", 0, 0.5, 0.6316], ["Pt", "1b", 0.5, 0.5, 0], ["Sn", "1c", 0.5, 0.5, 0.5], ["Sn", "1d", 0, 0, 0.5], ["Sn", "2g", 0, 0.5, 0.8687]], "relaxed_in": "r²SCAN", "starting_structure": "a calculated one from the Alexandria database"}, "values": {"log_moment_slope_with_log_volume": null, "hydrostatic_bulk_modulus_GPa": 125}, "ground_state": {"method": "r²SCAN", "program": "dft", "energy_above_hull_meV_per_atom": 30, "magnetic_order": "antiferromagnetic", "kind_of_order_is_decided_in_this_method": false}, "notes_on_the_results": {"notes": ["With 2% less and more volume (steps of 0.02 in ln V), and the shape and atoms relaxed, in the same magnetic order, the pressure changes by +2.60 and −2.41 GPa, which is a bulk modulus of 125 GPa. Each 1% of volume changes a by 0.50% and c by 0.00%.", "The moments are too weak for a slope, at 0.031 μB per atom. From the squeezed cell to the stretched one, the integral of the spin density's size is 0.021, 0.031 and 0.037 μB per atom.", "In this method a strain lowers the structure's energy, so it is mechanically unstable, and these results are for it with its symmetry kept.", "The remaining notes are on the crystal's structure and ground state.", "The magnetic order is undecided, since the lowest states are too close to rank with confidence. DFT often gives a metal weak moments that the real one lacks, so this one's may not be real."]}, "run_times": {"this_property": ["r²SCAN relaxation in a fixed cell, 7 runs (20 atoms, 243 k-points, spin-polarised): from 72 s (1 step) to 3.4 min (3 steps) on 16 vCPUs (Intel Xeon), summing to 14 min."]}}